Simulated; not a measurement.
{"formula": "Cu3Zn4Ga", "space_group": "Pmma", "property": "plasma frequency and Fermi velocity", "method": {"name": "r²SCAN", "program": "The DFT code and BoltzTraP2 26.3.1", "known_error": "In our tests on 28 metals, its plasma frequencies missed the measured ones by 13% in the median and were mostly too high, most of all in the magnets Fe and FeSn, at 1.7 and 2.6 times the measured."}, "notes": ["BoltzTraP2 interpolated the bands from 2904 irreducible k-points. The sums over the Fermi surface are at 300 K, without spin–orbit coupling. The plasma frequency is Drude's, unscreened. All electrons are taken to have one mean free path λ, which isn't calculated. Correlations that make electrons heavier are left out."], "structure": {"cell": {"a": 8.487, "b": 5.363, "c": 4.579}, "sites": [["Cu", "2a", 0, 0, 0], ["Cu", "2e", 0.25, 0, 0.339], ["Cu", "2f", 0.25, 0.5, 0.3315], ["Zn", "4h", 0, 0.2426, 0.5], ["Zn", "4k", 0.25, 0.2413, 0.8378], ["Ga", "2b", 0, 0.5, 0]], "relaxed_in": "r²SCAN", "starting_structure": "a calculated one from the Alexandria database"}, "values": {"plasma_frequency_eV": 7.32, "rms_fermi_velocity_1e5_m_per_s": 11.1, "resistivity_times_mean_free_path_1e-16_ohm_m2": 10.7, "lowest_plasma_frequency_eV": 6.69, "highest_plasma_frequency_eV": 8.14, "resistivity_times_mean_free_path_along_best_axis_1e-16_ohm_m2": 9.31, "resistivity_times_mean_free_path_along_worst_axis_1e-16_ohm_m2": 12.0}, "ground_state": {"method": "r²SCAN", "program": "dft", "energy_above_hull_meV_per_atom": 64, "magnetic_order": "none"}, "notes_on_the_results": {"notes": ["The plasma frequency is 8.14 eV along a, 7.04 along b and 6.69 along c, with a root mean square of 7.32. On their own k-mesh, these sums have 0.22 states per eV and atom at the Fermi level.", "The resistivity times λ is 9.31 × 10⁻¹⁶ Ω m² along a, 11.2 along b and 12.0 along c, with a harmonic mean of 10.7."]}, "run_times": {"this_property": ["r²SCAN single point with band energies, 12 runs (16 atoms, 224 k-points): from 15 s (bands at 441 k-points) to 93 s (bands at 968 k-points) on 16 vCPUs, summing to 8.1 min.", "BoltzTraP2, band interpolation and Boltzmann transport, 5 runs (16 atoms): from 14 s (6 bands, 72 irreducible k-points) to 72 s (7 bands, 2,904 irreducible k-points) on 4 vCPUs (AMD EPYC), summing to 2.3 min.", "Together these used 2.3 vCPU-hours."]}}